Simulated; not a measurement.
{"formula": "Hf3ZrPt2", "space_group": "P4mm", "property": "Bader charges", "method": {"name": "r²SCAN, with Bader's analysis of the density", "program": "our DFT code", "known_error": "In our tests on over 100 crystals, our DFT code's and VASP's mean charges of an element differed by 0.01 e in the median, and by about 0.3 e at most, in perchlorates, where our DFT code's match a calculation with all the electrons."}, "notes": ["Sites are numbered by element in the order of the structure's list, and are given only where an element's atoms differ by 0.05 e or more.", "A Bader charge is not an oxidation state: in a salt it's usually smaller, and in an alloy it also counts how the atoms share the space.", "Our own script averages the atoms' charges, and gives any maximum of the density on a bond between two like atoms of a non-metal or metalloid to those atoms.", "Electrons between the atoms, as in an electride, count as an atom's unless the density has a maximum there.", "The values leave out spin–orbit coupling."], "caution": "Some of these results are doubtful; see the notes after them.", "structure": {"cell": {"a": 3.323, "c": 10.551}, "sites": [["Hf", "1a", 0, 0, 0], ["Hf", "1a", 0, 0, 0.3111], ["Hf", "1b", 0.5, 0.5, 0.4959], ["Zr", "1b", 0.5, 0.5, 0.8115], ["Pt", "1a", 0, 0, 0.649], ["Pt", "1b", 0.5, 0.5, 0.1538]], "relaxed_in": "r²SCAN", "starting_structure": "a calculated one from the Open Quantum Materials Database"}, "values": {"mean_charges_e": {"Hf": null, "Zr": null, "Pt": -1.82}, "charges_of_unlike_sites_e": {"Pt1": -1.79, "Pt2": -1.86}, "mean_basin_volumes_Å3": {"Hf": 16.4, "Zr": 16.1, "Pt": 24.4}, "electrons_outside_the_atoms_per_formula_unit": null}, "ground_state": {"method": "r²SCAN", "program": "our DFT code", "energy_above_hull_meV_per_atom": 47, "magnetic_order": "none"}, "notes_on_the_results": {"notes": ["The density has maxima away from the nuclei, whose 0.47 electrons per formula unit belong to no atom.", "Some are so faint that a small change of the density could remove them. Hf has +1.01 e with them and about +0.89 without and Zr has +1.08 e with them and about +0.97 without, so these charges are not settled.", "The remaining notes are on the crystal's structure and ground state.", "Another structure of this formula, one from Alexandria in space group Pmc2_1, lies 35 meV per atom below the crystal."]}, "run_times": {"this_property": ["Our DFT code, r²SCAN single point with Bader charges (6 atoms, 726 k-points): 51 s on 4 vCPUs (Intel Xeon)."]}}